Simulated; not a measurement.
{"formula": "Rb2Mg3NpF12", "space_group": "R-3m", "property": "effective masses", "method": {"name": "r²SCAN without spin–orbit coupling or phonons, as the bare bands' conductivity masses, averaged over each edge's carriers at 300 K", "program": "The DFT code and BoltzTraP2 26.3.1"}, "notes": ["A carrier's mass is the harmonic mean over directions.", "The distance to the next band is the least at one k-point, among the states within 0.1 eV of the edge.", "A density-of-states mass is that of one band with both spins which would hold as many carriers.", "The moments are held in their order, which a real crystal may have lost at 300 K. Another order, even of nearly the same energy, can halve or double a heavy mass.", "Values are capped at 50 mₑ. A heavier mass is only rough, and the interpolation's noise can make it far too light.", "In reality an actinide's 5f bands are much changed by spin–orbit coupling and by correlation, which are left out, so the figures for any edge that is made of them are only a rough guide.", "Coordinates of k are in the reciprocal axes of the conventional cell.", "The remaining notes are on the crystal's structure and ground state.", "A partly filled 5f shell has several states in r²SCAN, and a calculation can end in one that is up to 0.1 eV per atom above the lowest, with another gap and another ranking of the magnetic orders.", "The ground state's moments on neptunium are the spins alone, without the orbital moments that spin–orbit coupling brings. The real moments on neptunium, and their order, may be quite different, or they may vanish.", "r²SCAN puts the filled 5f levels of neptunium too high and the empty ones too low, so the real gap may be much wider than r²SCAN's, as it was by 1.5 to 2 eV in our tests of three dioxides.", "r²SCAN can choose the wrong magnetic order, or give one to a crystal that really has none."], "caution": "Some of these results are doubtful; see the notes after them.", "structure": {"cell": {"a": 7.423, "c": 16.265}, "sites": [["Rb", "6c", 0, 0, 0.395], ["Mg", "9d", 0.5, 0, 0.5], ["Np", "3a", 0, 0, 0], ["F", "18h", 0.1217, 0.8783, 0.1474], ["F", "18h", 0.1679, 0.8321, 0.9561]], "relaxed_in": "r²SCAN", "starting_structure": "a calculated one from the Alexandria database"}, "values": {"electron_mass_mₑ": "over 50", "electron_masses_by_direction_mₑ": {"in the ab plane": "over 50", "along c": "over 50"}, "electron_density_of_states_mass_mₑ": 26, "effective_density_of_conduction_states_at_300_K_per_cm3": 3.2e+21, "conduction_bottom_at": "zone-boundary point k = (0, 0.5, 1)", "distance_to_the_next_conduction_band_of_its_spin_eV": 0.72, "distance_to_the_conduction_bottom_of_the_other_spin_eV": 1.14, "hole_mass_mₑ": "over 50", "hole_masses_by_direction_mₑ": {"in the ab plane": "over 50", "along c": "over 50"}, "hole_density_of_states_mass_mₑ": 39, "effective_density_of_valence_states_at_300_K_per_cm3": 6.1e+21, "valence_top_at": "Γ", "distance_to_the_next_valence_band_of_its_spin_eV": 0.0, "distance_to_the_valence_top_of_the_other_spin_eV": 1.94}, "ground_state": {"method": "r²SCAN", "program": "dft", "energy_above_hull_meV_per_atom": 54, "magnetic_order": "ferromagnetic", "kind_of_order_is_decided_in_this_method": false}, "notes_on_the_results": {"notes": ["The conduction band comes within 0.02 eV of its bottom at the zone-boundary point k = (0.5, 0, 0.5) too.", "Electrons, whose edge lies at the zone-boundary point k = (0, 0.5, 1): 510 mₑ in the ab plane and 52000 along c, with a harmonic mean of 770. Their band comes within 0.02 eV of that edge at the zone-boundary point k = (0.5, 0, 0.5), where the gap counts as direct. Their density-of-states mass, that of one band with both spins which would hold as many carriers as all their valleys do, is 25.6 mₑ. At the edge's own wavevector, the next band of its spin lies 0.77 eV higher. Among the states within 0.1 eV of the edge, that vertical distance falls to about 0.72 eV. The other spin's edge lies about 1.14 eV higher.", "The valence band comes within 0.02 eV of its top at the zone-boundary point k = (0.5, 0, 0.5) too.", "Holes, whose edge lies at Γ: 730 mₑ in the ab plane and 2400 along c, with a harmonic mean of 950. Their band comes within 0.02 eV of that edge at the zone-boundary point k = (0.5, 0, 0.5), where the gap counts as direct. Their density-of-states mass, that of one band with both spins which would hold as many carriers as all their valleys do, is 38.8 mₑ. Two bands of one spin meet at the edge, to within 5 meV. The other spin's edge lies about 1.94 eV lower.", "The gap of these bands, 1.45 eV, is well under HSE06's, 3.97, so their edges may be other states than the real ones, or have other shapes.", "The remaining notes are on the crystal's structure and ground state.", "The magnetic order is undecided, since the lowest states are too close to rank with confidence."], "on_the_method": {"known_error": "We have no test on magnets or on bands as narrow as its electrons' and holes', whose masses depend strongly on the functional, and whose real carriers often hop as small polarons."}}, "run_times": {"this_property": ["r²SCAN single point with band energies, 5 runs (18 atoms, 150 k-points, spin-polarised): from 81 s (bands at 40 k-points) to 2.9 min (bands at 320 k-points) on 16 vCPUs (Intel Xeon), summing to 9.4 min.", "BoltzTraP2, band interpolation and Boltzmann transport (18 atoms, 4 bands, 59 irreducible k-points): 4 s on 4 vCPUs (AMD EPYC).", "Together these used 2.5 vCPU-hours."]}}